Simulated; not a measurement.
{"material": "amorphous Hf₀.₉Ti₀.₁O₂ on monolayer MoS₂", "family": "amorphous insulators on monolayer channels", "design": {"channel": "MoS2", "host": "Hf", "guest": "Ti", "share": 0.1, "nitrogen": 0}, "what": "one cell of amorphous Hf₀.₉Ti₀.₁O₂", "formula": "Hf30Ti3O66", "method": "Quenched from the melt with the learned potential PET-MAD, which also gave the vibrations, and relaxed with its cell in r²SCAN (our DFT code). The gap with vibrations is from one snapshot, so its difference from the gap at rest is noisy. A gap is at Γ. It passes over one filled level for every 20 anions, and up to as many empty ones that are spread over fewer than ten atoms. The optical permittivity is from r²SCAN in VASP.", "check_against_measurements": {"summary": "This method failed its check, against 20 barriers for holes by photoemission on MoS₂ and WS₂ of one or more layers. A change of insulator was 1.31 eV off (root mean square), where 0.5 was allowed and predicting no change gives 1.28. The values were 1.0 eV off, and the worst, one each of TiO₂ and ZnO, 2.5 eV. Three changes of channel on silica were 0.95 eV off, against 0.57. Six conduction edges by internal photoemission were from 0.4 eV too low to 1.4 eV too high. These figures are from before hydrogen was tethered to the anions in the melt. The channel's gap, which the barrier for electrons subtracts, is unchecked, as are the density, the permittivity and the bonds.", "properties": {}}, "caveats": ["By our own rule, a cell is partly crystallised if its cations' strongest Bragg peak is over half a perfect crystal's. Glassy ones have 0.15 to 0.4 of it, and some lie between.", "The hybrid's gaps of these glasses can miss those of real films by about 2 eV either way. Silica's is 9.9 eV against a measured 8.9 (Afanas'ev and Stesmans, 2000)."], "quench_ps": 14.1, "partly_crystallised": false, "density_g_cm3": 8.741, "optical_permittivity_zz": 4.248, "gap_ev": {"r2scan": 3.97, "hse06": 5.218, "dielectric_dependent_pbe0": 5.845, "dielectric_dependent_pbe0_with_vibrations": 5.8}, "cations": {"Hf": {"anions_around": 6.5, "median_bond_angstrom": 2.112}, "Ti": {"anions_around": 5.333, "median_bond_angstrom": 1.915}}, "largest_force_left_ev_angstrom": 0.033, "structure_from_learned_potential": {"lattice_angstrom": [[10.759, 0.0, 0.0], [0.0, 10.759, 0.0], [0.0, 0.0, 10.759]], "sites_fractional": [["O", 0.2917, 0.0942, 0.3872], ["Hf", 0.1824, 0.9607, 0.4836], ["Hf", 0.1414, 0.3371, 0.9654], ["O", 0.0772, 0.7824, 0.5064], ["O", 0.0377, 0.0753, 0.5328], ["O", 0.5001, 0.2883, 0.8597], ["O", 0.6527, 0.4979, 0.1372], ["Hf", 0.5937, 0.4504, 0.7824], ["O", 0.9349, 0.9527, 0.7103], ["O", 0.3349, 0.7111, 0.7175], ["Hf", 0.0545, 0.607, 0.4408], ["O", 0.6343, 0.6808, 0.444], ["O", 0.417, 0.0773, 0.8233], ["O", 0.2541, 0.6322, 0.0687], ["O", 0.0824, 0.6953, 0.7934], ["Hf", 0.7959, 0.4506, 0.028], ["O", 0.8188, 0.0991, 0.2305], ["O", 0.2163, 0.478, 0.8785], ["Hf", 0.4769, 0.3874, 0.0657], ["O", 0.5293, 0.7171, 0.2321], ["O", 0.832, 0.2263, 0.4559], ["Hf", 0.5898, 0.5369, 0.3164], ["O", 0.8047, 0.7715, 0.9638], ["O", 0.046, 0.2255, 0.3355], ["Hf", 0.6793, 0.8356, 0.3484], ["O", 0.2379, 0.123, 0.6182], ["O", 0.2528, 0.3433, 0.3897], ["O", 0.4498, 0.4212, 0.6639], ["Hf", 0.904, 0.1605, 0.0478], ["O", 0.6023, 0.1499, 0.3761], ["Hf", 0.3244, 0.6245, 0.8932], ["Ti", 0.86, 0.832, 0.1104], ["O", 0.4055, 0.6254, 0.4306], ["O", 0.4699, 0.5189, 0.9245], ["O", 0.3542, 0.876, 0.4995], ["O", 0.9497, 0.9747, 0.077], ["O", 0.5697, 0.2622, 0.1492], ["Hf", 0.7664, 0.9415, 0.6609], ["O", 0.0126, 0.4251, 0.4839], ["O", 0.3085, 0.8366, 0.183], ["O", 0.4965, 0.0398, 0.0363], ["Hf", 0.3648, 0.238, 0.7166], ["Hf", 0.3406, 0.457, 0.511], ["O", 0.4763, 0.7651, 0.9608], ["O", 0.634, 0.9288, 0.8073], ["Hf", 0.4607, 0.043, 0.4563], ["Hf", 0.9025, 0.3667, 0.3351], ["O", 0.9538, 0.3372, 0.9437], ["Hf", 0.9034, 0.6435, 0.8226], ["Ti", 0.1714, 0.7422, 0.6621], ["O", 0.422, 0.4921, 0.2101], ["Hf", 0.1194, 0.2606, 0.523], ["O", 0.7187, 0.3374, 0.9007], ["O", 0.584, 0.8995, 0.5395], ["Hf", 0.1358, 0.945, 0.1302], ["O", 0.2179, 0.1994, 0.8565], ["O", 0.2871, 0.0694, 0.151], ["O", 0.8303, 0.7679, 0.2677], ["O", 0.9451, 0.1275, 0.8695], ["O", 0.1968, 0.5853, 0.5573], ["Hf", 0.0734, 0.5877, 0.1376], ["Hf", 0.2157, 0.229, 0.2318], ["O", 0.2041, 0.971, 0.9501], ["Hf", 0.6055, 0.1125, 0.865], ["O", 0.7334, 0.4311, 0.3824], ["Hf", 0.4822, 0.7405, 0.5661], ["O", 0.8572, 0.3252, 0.1559], ["Hf", 0.6476, 0.2904, 0.494], ["Hf", 0.8632, 0.2959, 0.7675], ["O", 0.7068, 0.3653, 0.6574], ["Hf", 0.6352, 0.098, 0.1877], ["Hf", 0.9181, 0.0674, 0.3838], ["Hf", 0.0749, 0.0662, 0.7437], ["O", 0.7873, 0.7565, 0.7198], ["O", 0.0765, 0.9703, 0.3153], ["O", 0.8009, 0.9424, 0.4615], ["O", 0.9408, 0.5718, 0.0055], ["Hf", 0.6397, 0.7481, 0.8581], ["O", 0.9541, 0.5448, 0.2815], ["O", 0.0191, 0.246, 0.6825], ["Hf", 0.3423, 0.661, 0.241], ["O", 0.0405, 0.7742, 0.1241], ["O", 0.4938, 0.1816, 0.5848], ["O", 0.1743, 0.6246, 0.3055], ["O", 0.7163, 0.5712, 0.8842], ["Hf", 0.4834, 0.8705, 0.1166], ["O", 0.9077, 0.4811, 0.7481], ["O", 0.6822, 0.8983, 0.1464], ["O", 0.7221, 0.1125, 0.01], ["O", 0.319, 0.2819, 0.0623], ["O", 0.1754, 0.9105, 0.6766], ["O", 0.09, 0.1702, 0.0951], ["O", 0.5103, 0.4044, 0.4269], ["Ti", 0.3176, 0.0934, 0.9703], ["O", 0.238, 0.3547, 0.6322], ["O", 0.5261, 0.9582, 0.2933], ["O", 0.1335, 0.4051, 0.1428], ["O", 0.5623, 0.6491, 0.7135], ["O", 0.7334, 0.1283, 0.7222]]}, "structure_after_r2scan": {"lattice_angstrom": [[10.733, 0.092, -0.001], [0.092, 10.958, 0.073], [-0.001, 0.073, 10.587]], "sites_fractional": [["O", 0.2883, 0.0936, 0.3886], ["Hf", 0.18, 0.9547, 0.4797], ["Hf", 0.1384, 0.3423, 0.9686], ["O", 0.0769, 0.7805, 0.503], ["O", 0.0409, 0.0714, 0.5333], ["O", 0.5025, 0.2855, 0.8613], ["O", 0.6537, 0.4972, 0.1401], ["Hf", 0.5949, 0.4515, 0.7815], ["O", 0.9383, 0.9527, 0.7205], ["O", 0.3352, 0.7099, 0.7161], ["Hf", 0.0519, 0.6054, 0.442], ["O", 0.6367, 0.6824, 0.4441], ["O", 0.4144, 0.0777, 0.8234], ["O", 0.2532, 0.6346, 0.066], ["O", 0.0827, 0.6945, 0.7948], ["Hf", 0.7971, 0.4521, 0.0291], ["O", 0.8179, 0.0961, 0.2292], ["O", 0.2223, 0.477, 0.8807], ["Hf", 0.4736, 0.3835, 0.0687], ["O", 0.5284, 0.7194, 0.2316], ["O", 0.8311, 0.2267, 0.454], ["Hf", 0.5907, 0.5381, 0.318], ["O", 0.8045, 0.7685, 0.9663], ["O", 0.0452, 0.2245, 0.3379], ["Hf", 0.6812, 0.8369, 0.3509], ["O", 0.2393, 0.1238, 0.6275], ["O", 0.2569, 0.3385, 0.3859], ["O", 0.4487, 0.4225, 0.6642], ["Hf", 0.9031, 0.1628, 0.0496], ["O", 0.6017, 0.1449, 0.3795], ["Hf", 0.328, 0.6212, 0.8923], ["Ti", 0.8584, 0.8374, 0.1095], ["O", 0.4078, 0.6227, 0.4306], ["O", 0.4739, 0.5157, 0.9269], ["O", 0.3531, 0.8729, 0.4935], ["O", 0.9488, 0.9769, 0.0717], ["O", 0.5698, 0.2628, 0.1564], ["Hf", 0.7716, 0.9422, 0.6649], ["O", 0.0194, 0.4235, 0.4816], ["O", 0.306, 0.8348, 0.1763], ["O", 0.4965, 0.0403, 0.0377], ["Hf", 0.3657, 0.2421, 0.7187], ["Hf", 0.3385, 0.4549, 0.5071], ["O", 0.4779, 0.7643, 0.9606], ["O", 0.6369, 0.9272, 0.8113], ["Hf", 0.4618, 0.0404, 0.4609], ["Hf", 0.9046, 0.3698, 0.3373], ["O", 0.952, 0.3388, 0.942], ["Hf", 0.9044, 0.6392, 0.8196], ["Ti", 0.171, 0.741, 0.6609], ["O", 0.4224, 0.4962, 0.2085], ["Hf", 0.1245, 0.255, 0.5246], ["O", 0.7197, 0.3454, 0.9014], ["O", 0.5818, 0.898, 0.5423], ["Hf", 0.1325, 0.9403, 0.1239], ["O", 0.2209, 0.2096, 0.86], ["O", 0.283, 0.0617, 0.1464], ["O", 0.8344, 0.7735, 0.2719], ["O", 0.9435, 0.1329, 0.8693], ["O", 0.1969, 0.5848, 0.5577], ["Hf", 0.0733, 0.5899, 0.1374], ["Hf", 0.2153, 0.2201, 0.236], ["O", 0.1887, 0.9865, 0.9364], ["Hf", 0.6041, 0.1075, 0.8631], ["O", 0.7343, 0.4315, 0.3863], ["Hf", 0.4819, 0.739, 0.564], ["O", 0.8564, 0.324, 0.1587], ["Hf", 0.6464, 0.2876, 0.4926], ["Hf", 0.8645, 0.2977, 0.7654], ["O", 0.7058, 0.3625, 0.656], ["Hf", 0.6328, 0.0974, 0.1876], ["Hf", 0.9166, 0.07, 0.3861], ["Hf", 0.0797, 0.0625, 0.7521], ["O", 0.7893, 0.7573, 0.7176], ["O", 0.0748, 0.9719, 0.3089], ["O", 0.8014, 0.9455, 0.4645], ["O", 0.9437, 0.5685, 0.0022], ["Hf", 0.6415, 0.7465, 0.8572], ["O", 0.9511, 0.5475, 0.2809], ["O", 0.0193, 0.2422, 0.6811], ["Hf", 0.3425, 0.6614, 0.2394], ["O", 0.0387, 0.7752, 0.1188], ["O", 0.4924, 0.1816, 0.5857], ["O", 0.174, 0.6249, 0.3063], ["O", 0.7193, 0.5729, 0.8832], ["Hf", 0.4825, 0.8711, 0.1159], ["O", 0.9085, 0.482, 0.7413], ["O", 0.6821, 0.8994, 0.1468], ["O", 0.7198, 0.1188, 0.0084], ["O", 0.3183, 0.2795, 0.0698], ["O", 0.1758, 0.9067, 0.6734], ["O", 0.0883, 0.1778, 0.0951], ["O", 0.5108, 0.404, 0.4254], ["Ti", 0.3133, 0.0979, 0.9689], ["O", 0.2378, 0.3545, 0.6305], ["O", 0.5244, 0.9589, 0.2943], ["O", 0.1306, 0.4106, 0.1437], ["O", 0.5634, 0.648, 0.7132], ["O", 0.7318, 0.1262, 0.7194]]}, "run_times": ["r²SCAN and HSE06 on the channel in our DFT code, 2 runs (3 to 12 atoms): 8 to 30 s each on 16 vCPUs (AMD EPYC, Intel Xeon).", "melt, quench and vibrations of the glass with PET-MAD, 6 runs (99 atoms): 1,401 to 1,451 s each on 4 vCPUs (AMD EPYC).", "r²SCAN relaxation of the glass in our DFT code, 6 runs (99 atoms): 182 to 562 s each on 16 vCPUs (AMD EPYC).", "levels of the glass in our DFT code, once with HSE06 and twice with dielectric-dependent PBE0, 6 runs (99 atoms): 435 to 839 s each on 16 vCPUs (AMD EPYC, Intel Xeon).", "melt and quench of the film with PET-MAD, 16 runs (123 atoms): 1,902 to 2,553 s each on 4 vCPUs (AMD EPYC).", "relaxation of the sheet on the film with PET-MAD and D3, 16 runs (159 atoms): 427 to 635 s each on 4 vCPUs (AMD EPYC).", "r²SCAN+rVV10 relaxation of the stack in our DFT code, 16 runs (159 atoms): 98 to 175 s each on 16 vCPUs (AMD EPYC, Intel Xeon)."]}